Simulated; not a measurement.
{"formula": "Mg5Pd4Zn", "space_group": "P4/mmm", "property": "plasma frequency and Fermi velocity", "method": {"name": "r²SCAN", "program": "The DFT code and BoltzTraP2 26.3.1", "known_error": "In our tests on 28 metals, its plasma frequencies missed the measured ones by 13% in the median and were mostly too high, most of all in the magnets Fe and FeSn, at 1.7 and 2.6 times the measured."}, "notes": ["BoltzTraP2 interpolated the bands from 5676 irreducible k-points. The sums over the Fermi surface are at 300 K, without spin–orbit coupling. The plasma frequency is Drude's, unscreened. All electrons are taken to have one mean free path λ, which isn't calculated. Correlations that make electrons heavier are left out."], "structure": {"cell": {"a": 3.17, "c": 15.914}, "sites": [["Mg", "1a", 0, 0, 0], ["Mg", "2g", 0, 0, 0.1968], ["Mg", "2g", 0, 0, 0.3926], ["Pd", "2h", 0.5, 0.5, 0.0978], ["Pd", "2h", 0.5, 0.5, 0.2955], ["Zn", "1d", 0.5, 0.5, 0.5]], "relaxed_in": "r²SCAN", "starting_structure": "a calculated one from the Alexandria database"}, "values": {"plasma_frequency_eV": 6.46, "rms_fermi_velocity_1e5_m_per_s": 9.14, "resistivity_times_mean_free_path_1e-16_ohm_m2": 11.3, "lowest_plasma_frequency_eV": 5.79, "highest_plasma_frequency_eV": 6.77, "resistivity_times_mean_free_path_along_best_axis_1e-16_ohm_m2": 9.91, "resistivity_times_mean_free_path_along_worst_axis_1e-16_ohm_m2": 15.6}, "ground_state": {"method": "r²SCAN", "program": "dft", "energy_above_hull_meV_per_atom": 17, "magnetic_order": "none"}, "notes_on_the_results": {"notes": ["The plasma frequency is 6.77 eV in the ab plane and 5.79 along c, with a root mean square of 6.46. On their own k-mesh, these sums have 0.31 states per eV and atom at the Fermi level.", "The resistivity times λ is 9.91 × 10⁻¹⁶ Ω m² in the ab plane and 15.6 along c, with a harmonic mean of 11.3."]}, "run_times": {"this_property": ["r²SCAN single point with band energies (10 atoms, 288 k-points, bands at 63 k-points): 17 s on 4 vCPUs (AMD EPYC).", "r²SCAN single point with band energies, 15 runs (10 atoms, 288 k-points): from 9 s (bands at 144 k-points) to 31 s (bands at 1,039 k-points) on 16 vCPUs (AMD EPYC), summing to 4.5 min.", "BoltzTraP2, band interpolation and Boltzmann transport, 5 runs (10 atoms, 8 bands): from 13 s (63 irreducible k-points) to 48 s (2,079 irreducible k-points) on 4 vCPUs (AMD EPYC), summing to 2.1 min.", "BoltzTraP2, band interpolation and Boltzmann transport (10 atoms, 8 bands, 5,676 irreducible k-points): 4.2 min on 32 vCPUs (AMD EPYC).", "Together these used 3.6 vCPU-hours."]}}